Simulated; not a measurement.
{"formula": "PtCuSb4", "space_group": "P2_1/c", "property": "plasma frequency and Fermi velocity", "method": {"name": "r²SCAN", "program": "The DFT code and BoltzTraP2 26.3.1", "known_error": "In our tests on 28 metals, its plasma frequencies missed the measured ones by 13% in the median and were mostly too high, most of all in the magnets Fe and FeSn, at 1.7 and 2.6 times the measured."}, "notes": ["BoltzTraP2 interpolated the bands from 200 irreducible k-points. The sums over the Fermi surface are at 300 K, without spin–orbit coupling. The plasma frequency is Drude's, unscreened. All electrons are taken to have one mean free path λ, which isn't calculated. Correlations that make electrons heavier are left out."], "values": {"plasma_frequency_eV": 3.92, "rms_fermi_velocity_1e5_m_per_s": 5.46, "resistivity_times_mean_free_path_1e-16_ohm_m2": 18.8, "lowest_plasma_frequency_eV": 3.69, "highest_plasma_frequency_eV": 4.04, "resistivity_times_mean_free_path_along_best_axis_1e-16_ohm_m2": 17.3, "resistivity_times_mean_free_path_along_worst_axis_1e-16_ohm_m2": 21.0}, "structure": {"cell": {"a": 6.469, "b": 6.501, "c": 6.495, "beta": 89.76}, "sites": [["Pt", "2a", 0, 0, 0], ["Cu", "2d", 0.5, 0, 0.5], ["Sb", "4e", 0.1278, 0.1249, 0.6257], ["Sb", "4e", 0.3744, 0.6302, 0.6268]], "relaxed_in": "r²SCAN", "starting_structure": "a calculated one from the Alexandria database"}, "ground_state": {"method": "r²SCAN", "program": "dft", "energy_above_hull_meV_per_atom": 74, "magnetic_order": "none"}, "notes_on_the_results": {"notes": ["The plasma frequency is 4.04 eV at 10° from [101], 4.01 along b and 3.69 at 11° from [10−1], with a root mean square of 3.92. On their own k-mesh, these sums have 0.45 states per eV and atom at the Fermi level.", "The resistivity times λ is 17.3 × 10⁻¹⁶ Ω m² at 13° from [101], 18.4 along b and 21.0 at 13° from [10−1], with a harmonic mean of 18.8."]}, "run_times": {"this_property": ["r²SCAN single point with band energies, 3 runs (12 atoms, 180 k-points): from 25 s (bands at 78 k-points) to 34 s (bands at 200 k-points) on 16 vCPUs (Intel Xeon), summing to 85 s.", "BoltzTraP2, band interpolation and Boltzmann transport, 2 runs (12 atoms, 5 bands): 3 s (78 irreducible k-points) and 3 s (200 irreducible k-points) on 4 vCPUs (AMD EPYC).", "Together these used 23 vCPU-minutes."]}}